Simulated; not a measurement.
{"formula": "Sr2Cu2ThSe5", "space_group": "C2/m", "property": "refractive index and optical absorption", "method": {"name": "r²SCAN+rVV10 by independent particles, moved to HSE06's gap, without excitons, local fields, phonons or spin–orbit coupling", "program": "dft", "known_error": "In our tests on 54 crystals with direct gaps over 1.2 eV, it missed the refractive index measured below the gap by 3% on average, while Abbe numbers were about a quarter too high, and absorption near the edge was often only half the measured."}, "notes": ["The onsets share the error of HSE06's gap. In our tests on 80 compounds of Cu or Ag, HSE06 missed the measured gap by 0.35 eV on average, and was usually too narrow.", "Coordinates of k are in the reciprocal axes of the conventional cell.", "The remaining notes are on the crystal's structure and ground state.", "r²SCAN+rVV10 puts Cu's and Ag's filled d levels too high, so such a compound's gap is typically 0.6 to 1.1 eV too narrow, and can close."], "caution": "Some of these results are doubtful; see the notes after them.", "values": {"refractive_index_at_long_wavelengths": 2.67, "electronic_permittivity": 7.12, "refractive_index_at_589_nm": 2.9, "refractive_index_at_589_nm_by_polarisation": {"at 6° from a": 2.81, "along b": 2.95, "nearly perpendicular to the ab plane": 2.95}, "birefringence_at_long_wavelengths": 0.135, "birefringence_at_589_nm": 0.144, "abbe_number": null, "onset_of_direct_absorption_at_1_per_μm_eV": 1.53, "onset_above_band_gap_eV": 0.2, "onset_of_direct_absorption_at_10_per_μm_eV": 2.99, "direct_absorption_at_589_nm_per_μm": 3.1, "efficiency_of_an_ideal_solar_cell_0.5_μm_thick_by_direct_absorption_percent": 23.8}, "structure": {"cell": {"a": 13.58, "b": 4.166, "c": 9.641, "beta": 115.27}, "sites": [["Sr", "4i", 0.1703, 0, 0.687], ["Cu", "4i", 0.444, 0, 0.7086], ["Th", "2a", 0, 0, 0], ["Se", "2d", 0, 0.5, 0.5], ["Se", "4i", 0.159, 0, 0.3173], ["Se", "4i", 0.3769, 0, 0.0724]], "relaxed_in": "r²SCAN+rVV10", "starting_structure": "a calculated one, made by putting other elements into a structure from the Materials Project or the Crystallography Open Database and relaxing it with the learned potential PET-OMat"}, "ground_state": {"method": "r²SCAN+rVV10", "program": "dft", "energy_above_hull_meV_per_atom": 7, "magnetic_order": "none"}, "notes_on_the_results": {"notes": ["Every transition is moved up by 0.45 eV, which makes the least direct gap 1.48 eV, as in HSE06. The band gap in HSE06 is 1.33 eV, and without phonons nothing is absorbed between the two.", "The transition across r²SCAN+rVV10's least direct gap, at the zone-boundary point k = (1, 0, 0), is weak: its Kane energy 2|p|²/m is 0.55 eV, as a mean over polarisations. The first transition at that point whose mean Kane energy is 1 eV or more lies 1.62 eV higher.", "Some polarisation reaches 1 per μm at 1.48 eV, and at 1.94 eV all of them do, a spread of 0.46 eV. The first polarisation lies at 21° from c and the last at 50° from a, 87° apart.", "Up to 8 eV, the mean ε₂, smoothed by 0.1 eV, has peaks of 0.75 at 2.1 eV, 8.6 at 4.0 eV and 9.0 at 6.2 eV.", "Light of 589 nm lies above the direct gap, so the index there is the real part of a complex one, which we haven't tested and which can change fast with the wavelength. The mean index rises by 0.2285 from 656 to 486 nm, for an Abbe number of 8.3, which doesn't count, since the crystal absorbs at or near those wavelengths.", "Sunlight (AM1.5G) offers 35.2 mA/cm² above the band gap of 1.33 eV, of which a film 500 nm thick on a mirror, with no reflection at its front, absorbs 25.2 by direct transitions. With only the radiative loss of a perfect absorber with that gap, a film's efficiency would be 23.8%.", "Spin–orbit coupling, which is left out, narrows the band gap by 0.05 eV, but hardly changes the least direct one."]}, "run_times": {"this_property": ["HSE06 single point with band energies (10 atoms, 81 k-points, bands at 4 k-points): 43 s on 16 vCPUs (Intel Xeon).", "HSE06 single point (10 atoms, 81 k-points): 85 s on 16 vCPUs (AMD EPYC).", "r²SCAN+rVV10 single point with independent-particle optics (10 atoms, 144 k-points, 143 bands, k·p interpolation between the k-points): 95 s on 4 vCPUs (AMD EPYC).", "r²SCAN+rVV10 single point with independent-particle optics (10 atoms, 144 k-points, 1 k-point for the optics, 38 empty bands): 45 s on 4 vCPUs (AMD EPYC).", "Together these used 43 vCPU-minutes."]}}